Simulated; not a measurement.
{"formula": "NbOIBr", "space_group": "C2", "property": "band gap", "method": {"name": "HSE06, without phonons or spin–orbit coupling, but for the values that name the coupling", "program": "dft", "known_error": "We have no test on such crystals, and in our tests on other compounds of early transition metals HSE06 was usually wider than the measured gap, mostly an edge of absorption, by 0.4 to 1.0 eV."}, "notes": ["The change that spin–orbit coupling makes to the gap is from HSE06 made self-consistent with it.", "Coordinates of k are in the reciprocal axes of the conventional cell."], "values": {"band_gap_eV": 1.63, "gap_type": "indirect", "valence_top_at": "zone-boundary point k = (1, 0, 0)", "conduction_bottom_at": "zone-boundary point k = (1, 0, −0.5)", "least_direct_gap_eV": 1.87, "least_direct_gap_at": "zone-boundary point k = (1, 0, −0.5)", "band_gap_with_spin_orbit_eV": 1.54, "least_direct_gap_with_spin_orbit_eV": 1.78}, "structure": {"cell": {"a": 14.437, "b": 3.884, "c": 7.332, "beta": 104.71}, "sites": [["Nb", "4c", 0.0002, 0, 0.2054], ["O", "4c", 0.0003, 0.4706, 0.2113], ["I", "4c", 0.1366, 0.9619, 0.5687], ["Br", "4c", 0.1506, 0.9659, 0.0747]], "relaxed_in": "r²SCAN+rVV10", "starting_structure": "a calculated one, made by putting other elements into a structure from the Materials Project or the Crystallography Open Database and relaxing it with the learned potential PET-OMat"}, "ground_state": {"method": "r²SCAN+rVV10", "program": "dft", "energy_above_hull_meV_per_atom": 0, "band_gap_eV": 0.97, "band_gap_with_spin_orbit_eV": 0.92, "magnetic_order": "none"}, "run_times": {"this_property": ["HSE06 single point with band energies, 2 runs (8 atoms): 13 s (30 k-points, bands at 1 k-point) and 58 s (80 k-points, bands at 6 k-points) on 16 vCPUs (Intel Xeon).", "HSE06+SOC single point with band energies (8 atoms, 30 k-points, bands at 1 k-point): 1.7 min on 16 vCPUs (Intel Xeon).", "Together these used 46 vCPU-minutes."]}}